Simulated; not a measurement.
{"formula": "BaAgAu4Sn2", "space_group": "R-3m", "property": "relaxed structure and formation energy", "method": {"name": "r²SCAN", "program": "our DFT code", "known_error": "On alloys and other crystals with few anions or none in our tests, it missed measured formation enthalpies by 0.05 eV per atom and volumes by 1.5% on average. Its competing phases and elements may have used any of our builds. Put on one zero, their energies agreed within 0.13 meV per atom in nine of ten, but about one magnetic run in fifty ended in another state."}, "notes": ["A learned potential took the relaxation's first steps, and DFT finished it. No distortion of lower symmetry was looked for, except any that an order of spins or orbitals brings, so the crystal may be unstable against one.", "The values with spin–orbit coupling rest on a further run, with no atom moved. All the others leave it out. In our tests on six compounds, our DFT code and VASP differed by 0.01 eV per atom on average in the coupling's effect on the formation energy.", "The hull is built from a list of measured and predicted phases of these elements, in the same method. Most of those were relaxed by a learned potential and then loosely by DFT, which in a few left the potential's cell as it was.", "In our tests the cohesive energies of 22 transition metals missed by 0.4 eV per atom on average, and a compound carries its elements' errors in proportion.", "The states at the Fermi level are averaged over about 0.1 eV.", "A label such as Au1 counts that element's sites, in the structure's order.", "The formation energy is relative to bcc Ba, fcc Ag, fcc Au and grey Sn.", "Our list of phases has no other structure of this formula, so none was compared.", "r²SCAN puts grey tin, the reference for Sn, about 0.1 eV per atom too far below white tin, the metal (against the real difference in Mehl et al., arXiv:2010.07168). So a metal's formation energy can be about 0.1 eV too high for each Sn atom, as our fit to measured intermetallics also finds, with a wide scatter. That changes its energy above the hull only where elemental Sn is a competing phase."], "values": {"formation_energy_eV_per_atom": -0.342, "energy_above_hull_meV_per_atom": 86, "cohesive_energy_eV_per_atom": 3.48, "band_gap_eV": 0.0, "states_at_fermi_level_per_eV_per_atom": 0.24, "unenhanced_sommerfeld_coefficient_mJ_per_K2_per_mol_of_atoms": 0.57, "density_g_per_cm3": 11.14, "volume_Å3_per_atom": 23.66, "magnetic_order": "none", "formation_energy_with_spin_orbit_eV_per_atom": -0.332, "band_gap_with_spin_orbit_eV": 0.0, "states_at_fermi_level_with_spin_orbit_per_eV_per_atom": 0.25, "dimensions_of_bonding": 3, "is_polar": false, "nearest_neighbours_Å": {"Au–Sn": 2.81, "Ag–Au": 2.82, "Ba–Au": 3.41}, "neighbours": {"Ba": "6 Au at 3.41 Å and 6 Sn at 3.91 Å", "Ag": "8 Au (6 at 2.82 and 2 at 2.89 Å) [cube]", "Au1": "3 Ag at 2.82 Å, 4 Sn (1 at 2.93 and 3 at 3.04 Å) and 6 Au (3 at 3.12 and 3 at 3.43 Å)", "Au2": "3 Sn at 2.81 Å, 1 Ag at 2.89 Å, 3 Ba at 3.41 Å and 3 Au at 3.43 Å", "Sn": "7 Au (3 at 2.81, 1 at 2.93 and 3 at 3.04 Å), 3 Ag at 3.46 Å and 3 Ba at 3.91 Å"}, "lowest_mixture_of_other_formulas": [{"formula": "BaAu2Sn2", "space_group": "P4/nmm", "share_of_atoms": 0.417, "formation_energy_eV_per_atom": -0.641}, {"formula": "BaAu5Sn2", "space_group": "Pnma", "share_of_atoms": 0.333, "formation_energy_eV_per_atom": -0.424, "structure_is_by_analogy": true}, {"formula": "AgAu", "space_group": "P4/mmm", "share_of_atoms": 0.25, "formation_energy_eV_per_atom": -0.079, "structure_is_by_analogy": true}], "energy_above_that_mixture_meV_per_atom": 86}, "structure": {"cell": {"a": 4.689, "c": 29.827}, "sites": [["Ba", "3a", 0, 0, 0], ["Ag", "3b", 0, 0, 0.5], ["Au", "6c", 0, 0, 0.1405], ["Au", "6c", 0, 0, 0.4031], ["Sn", "6c", 0, 0, 0.2389]], "relaxed_in": "r²SCAN", "before_relaxation": {"source": "a calculated one from the Alexandria database", "space_group": "R-3m", "cell": {"a": 4.751, "c": 29.793}, "sites": [["Ba", "3a", 0, 0, 0], ["Ag", "3b", 0, 0, 0.5], ["Au", "6c", 0, 0, 0.1385], ["Au", "6c", 0, 0, 0.4015], ["Sn", "6c", 0, 0, 0.2376]]}}, "notes_on_the_results": {"notes": ["No lower state came from starting with parallel spins."]}, "run_times": {"relaxation_and_ground_state": ["The learned potential PET-MAD, first guess at the structure, which DFT may not use (8 atoms): 19 s on 4 vCPUs (AMD EPYC).", "Our DFT code, r²SCAN single point, 5 runs (8 atoms): from 5 s (242 k-points, light settings) to 21 s (242 k-points, spin-polarised, light settings) on 4 vCPUs (AMD EPYC), summing to 63 s.", "Our DFT code, r²SCAN relaxation (8 atoms, 256 k-points, 5 steps): 11 s on 16 vCPUs (AMD EPYC).", "Our DFT code, r²SCAN single point with band energies (8 atoms, 338 k-points, bands at 150 k-points): 12 s on 16 vCPUs (AMD EPYC).", "Our DFT code, r²SCAN single point with density of states (8 atoms, 100 k-points, 800-point k-mesh for the density of states): 26 s on 4 vCPUs (AMD EPYC).", "Our DFT code, r²SCAN+SOC single point with density of states (8 atoms, 100 k-points, 800-point k-mesh for the density of states): 20 s on 16 vCPUs (AMD EPYC).", "Together these used 19 vCPU-minutes."]}}